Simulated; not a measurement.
{"formula": "Ni2Cu2Zn7", "space_group": "Imm2", "property": "relaxed structure and formation energy", "method": {"name": "r²SCAN", "program": "dft", "known_error": "On alloys and other crystals with few anions or none in our tests, it missed measured formation enthalpies by 0.05 eV per atom and volumes by 1.5% on average. Its competing phases and elements may have used any of our builds. Put on one zero, their energies agreed within 0.13 meV per atom in nine of ten, but about one magnetic run in fifty ended in another state."}, "notes": ["A learned potential took the relaxation's first steps, and DFT finished it. No distortion of lower symmetry was looked for, except any that an order of spins or orbitals brings, so the crystal may be unstable against one.", "The hull is built from a list of measured and predicted phases of these elements, in the same method. Most of those were relaxed by a learned potential and then loosely by DFT, which in a few left the potential's cell as it was.", "In our tests the cohesive energies of 22 transition metals missed by 0.4 eV per atom on average, and a compound carries its elements' errors in proportion.", "The states at the Fermi level are averaged over about 0.1 eV.", "A label such as Cu1 counts that element's sites, in the structure's order.", "The formation energy is relative to ferromagnetic fcc Ni, fcc Cu and hcp Zn.", "Our list of phases has no other structure of this formula, so none was compared."], "values": {"formation_energy_eV_per_atom": -0.118, "energy_above_hull_meV_per_atom": 60, "cohesive_energy_eV_per_atom": 2.61, "band_gap_eV": 0.0, "states_at_fermi_level_per_eV_per_atom": 0.3, "unenhanced_sommerfeld_coefficient_mJ_per_K2_per_mol_of_atoms": 0.7, "density_g_per_cm3": 8.26, "volume_Å3_per_atom": 12.83, "magnetic_order": "none", "dimensions_of_bonding": 3, "is_polar": true, "nearest_neighbours_Å": {"Cu–Zn": 2.43, "Ni–Zn": 2.45}, "neighbours": {"Ni": "9 Zn at 2.45 to 2.56 Å and 1 Cu at 2.68 Å", "Cu1": "7 Zn (1 at 2.43, 2 at 2.50 and 4 at 2.53 Å), 2 Ni at 2.68 Å and 2 Cu at 2.74 Å", "Cu2": "10 Zn (4 at 2.51, 4 at 2.55 and 2 at 2.94 Å) and 2 Cu at 2.74 Å", "Zn1": "3 Cu (1 at 2.43 and 2 at 2.94 Å), 2 Ni at 2.50 Å and 6 Zn (4 at 2.62 and 2 at 2.66 Å)", "Zn2": "3 Cu (1 at 2.50 and 2 at 2.55 Å), 2 Ni at 2.56 Å and 7 Zn at 2.61 to 2.82 Å", "Zn3": "3 Ni (1 at 2.45 and 2 at 2.46 Å), 1 Cu at 2.51 Å and 6 Zn at 2.61 to 2.71 Å", "Zn4": "3 Ni (2 at 2.50 and 1 at 2.52 Å), 3 Cu (1 at 2.51 and 2 at 2.53 Å) and 7 Zn at 2.63 to 3.11 Å"}, "shortest_distances_of_other_pairs_Å": {"Ni–Ni": 3.91}, "lowest_mixture_of_other_formulas": [{"formula": "Cu5Zn8", "space_group": "I-43m", "share_of_atoms": 0.473, "formation_energy_eV_per_atom": -0.126, "structure_is_from": "the Materials Project"}, {"formula": "Ni16Zn53", "space_group": "Cmce", "share_of_atoms": 0.305, "formation_energy_eV_per_atom": -0.201, "structure_is_from": "the Materials Project"}, {"formula": "NiZn", "space_group": "P4/mmm", "share_of_atoms": 0.222, "formation_energy_eV_per_atom": -0.254, "structure_is_from": "the Materials Project"}], "energy_above_that_mixture_meV_per_atom": 60}, "structure": {"cell": {"a": 3.977, "b": 10.954, "c": 6.481}, "sites": [["Ni", "4d", 0, 0.2082, 0], ["Cu", "2a", 0, 0, 0.2172], ["Cu", "2b", 0, 0.5, 0.0086], ["Zn", "2a", 0, 0, 0.8424], ["Zn", "4d", 0, 0.1454, 0.5143], ["Zn", "4d", 0, 0.3465, 0.297], ["Zn", "4d", 0, 0.3578, 0.705]], "relaxed_in": "r²SCAN", "before_relaxation": {"source": "a calculated one from the Alexandria database", "space_group": "Imm2", "cell": {"a": 4.045, "b": 11.067, "c": 6.608}, "sites": [["Ni", "4d", 0, 0.2101, 0], ["Cu", "2a", 0, 0, 0.2199], ["Cu", "2b", 0, 0.5, 0.0078], ["Zn", "2a", 0, 0, 0.8478], ["Zn", "4d", 0, 0.1454, 0.5162], ["Zn", "4d", 0, 0.3471, 0.2978], ["Zn", "4d", 0, 0.3589, 0.7034]]}}, "notes_on_the_results": {"notes": ["No lower state came from starting with parallel or opposed spins."]}, "run_times": {"relaxation_and_ground_state": ["The learned potential PET-OMat, first guess at the structure, which DFT may not use (11 atoms): 17 s on 4 vCPUs (AMD EPYC).", "r²SCAN single point, 7 runs (11 atoms): from 18 s (240 k-points, light settings) to 40 s (648 k-points) on 4 vCPUs (AMD EPYC), summing to 3.1 min.", "r²SCAN single point, 5 runs (spin-polarised, light settings): from 18 s (11 atoms, 240 k-points) to 46 s (22 atoms, 180 k-points) on 16 vCPUs (AMD EPYC), summing to 2.7 min.", "r²SCAN relaxation, 2 runs (11 atoms): 20 s (300 k-points, 6 steps) and 25 s (648 k-points, 5 steps) on 16 vCPUs (AMD EPYC).", "r²SCAN single point with band energies (11 atoms, 300 k-points, bands at 249 k-points): 20 s on 16 vCPUs (AMD EPYC).", "Together these used 74 vCPU-minutes."]}}